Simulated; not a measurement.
{"material": "amorphous SiO₂/largely crystalline HfO₂ with an oxide layer of 75% Pm and 25% Eu", "family": "dipole layers between amorphous silica and largely crystalline hafnia", "design": {"dopant": "Eu", "codopant": "Pm", "share": 75}, "added_cations_1e14_per_cm2": {"Eu": 1.81, "Pm": 5.44}, "method": "Learned potentials made this structure. NEP89 quenched the two films, and PET-MAD relaxed them, and then, with every mass set to 25 u, melted the middle of the stack at 5000 K, held it at 3200 K for 4.5 ps, cooled it to 1400 K in 9 ps and then to 100 K, and relaxed it. r²SCAN in VASP at 420 eV (PAW, Γ point, dipole correction) then relaxed it for up to 12 steps, towards 0.12 eV/Å. Atoms tagged 0 stayed where the potentials put them, and those tagged 2 moved as one body. A threshold shift is the vacuum step of a blank, which is the same stack with a layer of HfO₂, less this stack's. The learned potential is poor for open 4f shells, so it melted Y in place of Eu, and only the DFT relaxation tells the two apart. There Eu is trivalent, with its 4f electrons held in the core, so their levels are left out of the gap. The learned potential is poor for open 4f shells, so it melted La in place of Pm, and only the DFT relaxation tells the two apart. There Pm is trivalent, with its 4f electrons held in the core, so their levels are left out of the gap. Our DFT code has no PAW file of Eu, Gd or Yb with 4f in the core, so VASP calculated these cells. The undoped ones are our DFT code's.", "check_against_measurements": "This method missed its check: for six elements, differences between mean shifts were 0.32 V off, where 0.25 was allowed and predicting no change gives 0.44. That supports a large change's direction, and not its size. The other quantities are unchecked. No measured shift was compared for Eu. No measured shift was compared for Pm.", "limits": "There is no silicon channel, gate metal or fixed charge, and the layer was put at the interface by hand. The potentials have no explicit long-range electrostatics. PET-MAD's energies favour large dipoles more than r²SCAN's do, so it probably exaggerates differences between layers. The slab's free faces can set its gap. The melt's height is fixed by an assumed volume for each oxide, which the added thickness mostly repeats.", "note": "This is one small glass. Its step scatters from glass to glass by 0.6 to 1.2 V, depending on the layer, so only the mean of many is a prediction. A state's shares are of its weight inside VASP's PAW spheres, and another division would give other shares.", "caution": "Some of these results are doubtful; see the notes after them.", "zero_of_the_shifts": "The blank only adds HfO₂ to HfO₂, which should shift nothing, yet its vacuum step lies 0.26 ± 0.05 V from that of the stack with no layer, for an unknown cause. So the zero of these shifts is unsure by about that much, and those from the blank were mostly more negative than the measured ones.", "threshold_shift_of_all_cells_V": {"mean": -0.5, "standard_error": 0.063, "cells": 128, "mean_from_the_stack_with_no_layer": -0.236}, "r2SCAN": {"vacuum_step_hafnia_less_silica_eV": -1.642, "slab_gap_eV": 3.823, "highest_filled_state_shares": {"O": 0.93, "Si": 0.0, "Hf": 0.07, "Pm": 0.0, "Eu": 0.0}, "lowest_empty_state_shares": {"O": 0.17, "Si": 0.0, "Hf": 0.81, "Pm": 0.02, "Eu": 0.0}, "threshold_shift_V": 0.551, "largest_force_left_eV_per_angstrom": 2.448, "dopants": {"Eu": {"effective_coordination_number": 4.99, "oxygen_bond_angstrom": 2.329, "share_of_its_oxygens_on_Si": 0.4, "share_of_its_oxygens_on_Hf": 0.6}, "Pm": {"effective_coordination_number": 4.95, "oxygen_bond_angstrom": 2.331, "share_of_its_oxygens_on_Si": 0.5, "share_of_its_oxygens_on_Hf": 0.5}}, "Si_O_Si_bridges": 40, "oxygens_on_one_Si": 16, "O_O_bonds": 0}, "structure_from_the_learned_potentials": {"cell_angstrom": [10.5, 10.5, 30.0], "elements": "O O O Si O O Si Si O O O O O O Si O O Si Si O O O Si O O Si Si Si Si O O O Si Si O O O O O O O O O Si O Si O O O O O O Si Si Si O Si O Si O Si O O Si O Si Si O O O O O O O Hf Hf O O O Hf O O O Hf O Hf Hf O O O O Hf O Hf O O Hf O Hf O Hf O O Hf O Hf O O O O O O Hf O O O O Hf Hf Hf O O O O O Hf O Hf O O O Hf Hf Hf O O Hf O Hf O O O O O O O O O O O Pm Pm O O O O Eu Pm O Pm Pm Pm Eu O", "tags": "01010100010011000111100111110000001010000111001100110011100000001111001121211112211112222111111121111222212212222111221122211112121121122122112111111111111111111111", "positions_angstrom": [[1.491, 1.993, 9.094], [2.699, 4.051, 10.765], [9.067, 2.102, 5.588], [7.501, 7.168, 12.991], [9.126, 8.83, 7.746], [3.11, 4.755, 13.612], [10.117, 4.784, 8.47], [3.852, 3.66, 6.757], [1.049, 8.034, 7.813], [6.67, 7.806, 14.197], [8.272, 7.332, 5.746], [5.706, 0.946, 8.315], [7.159, 2.212, 9.966], [0.234, 10.188, 9.205], [5.2, 6.271, 7.372], [8.322, 10.027, 5.551], [3.523, 3.583, 8.317], [0.488, 1.064, 9.978], [3.473, 3.889, 12.281], [2.687, 2.472, 12.741], [7.664, 8.287, 11.798], [2.605, 4.09, 5.845], [10.39, 8.672, 8.749], [1.268, 0.76, 11.373], [0.393, 5.381, 18.814], [8.492, 2.967, 10.602], [7.729, 9.9, 11.679], [3.985, 1.781, 16.576], [1.323, 4.971, 6.22], [8.034, 4.657, 5.942], [4.728, 7.453, 6.366], [4.507, 6.543, 8.819], [7.152, 0.854, 9.066], [3.943, 8.838, 6.662], [2.254, 7.101, 9.983], [4.949, 4.838, 6.668], [8.407, 4.402, 9.859], [9.481, 3.463, 7.766], [6.614, 1.457, 5.87], [8.233, 0.871, 7.847], [0.058, 4.29, 5.48], [7.43, 10.133, 10.066], [5.01, 3.781, 11.929], [3.644, 7.808, 9.514], [1.112, 4.947, 7.848], [1.286, 8.006, 6.2], [9.72, 1.992, 10.226], [3.6, 1.666, 10.421], [4.82, 10.1, 6.235], [6.773, 6.34, 7.633], [8.307, 3.115, 12.189], [10.237, 7.767, 10.058], [9.26, 3.594, 6.149], [5.319, 1.043, 6.725], [2.796, 2.874, 9.6], [0.857, 6.58, 12.137], [2.811, 1.148, 11.75], [9.29, 6.03, 7.831], [9.034, 8.709, 6.121], [0.013, 8.662, 5.472], [8.076, 6.075, 6.749], [2.578, 8.879, 5.812], [1.52, 6.485, 5.723], [8.101, 0.973, 6.224], [6.565, 0.041, 12.64], [0.802, 6.607, 10.512], [0.076, 6.707, 13.532], [0.212, 5.208, 9.976], [3.565, 8.89, 8.241], [4.25, 2.17, 6.329], [4.429, 8.3, 10.79], [9.1, 0.022, 12.248], [6.93, 5.364, 23.822], [3.382, 1.942, 18.185], [4.218, 5.601, 23.921], [4.583, 8.86, 20.31], [2.014, 7.3, 17.076], [5.135, 3.592, 20.479], [0.672, 2.104, 18.63], [4.334, 1.699, 23.961], [8.242, 0.25, 23.963], [8.193, 10.266, 19.049], [0.343, 1.894, 21.787], [9.353, 8.808, 20.0], [6.25, 5.265, 17.345], [6.999, 7.292, 23.135], [1.436, 3.557, 22.352], [5.296, 7.314, 24.354], [0.016, 3.482, 23.941], [8.137, 7.042, 19.282], [0.367, 8.111, 14.372], [1.548, 7.196, 19.123], [4.755, 7.261, 16.729], [1.682, 3.853, 18.463], [8.245, 1.298, 21.662], [4.949, 3.125, 16.461], [9.592, 9.072, 23.757], [2.614, 6.664, 20.883], [4.016, 5.306, 20.278], [2.849, 8.89, 19.141], [1.686, 0.35, 18.886], [8.058, 8.05, 24.528], [8.345, 6.174, 21.99], [9.208, 5.101, 23.515], [5.725, 1.948, 22.528], [4.601, 1.79, 19.94], [2.748, 2.108, 22.879], [4.928, 5.388, 22.107], [0.005, 8.337, 18.379], [2.364, 5.014, 23.358], [3.013, 10.491, 24.12], [8.517, 9.005, 22.046], [6.42, 3.87, 22.373], [7.572, 1.634, 16.462], [3.298, 9.285, 21.846], [2.383, 3.887, 20.485], [10.291, 6.761, 24.001], [4.207, 8.928, 23.591], [6.835, 10.452, 17.509], [6.381, 7.237, 17.952], [4.665, 3.649, 24.436], [5.526, 0.009, 24.081], [8.053, 3.288, 23.42], [3.268, 5.317, 18.446], [6.29, 1.856, 18.711], [9.054, 5.463, 20.157], [5.237, 6.962, 19.785], [9.419, 1.793, 23.298], [8.503, 3.951, 18.439], [0.24, 0.344, 23.908], [2.858, 1.786, 15.45], [6.879, 3.3, 17.448], [6.862, 0.108, 22.455], [3.52, 8.88, 16.853], [0.311, 10.228, 20.261], [2.911, 7.342, 23.817], [1.721, 0.212, 22.388], [5.413, 9.16, 18.428], [1.328, 6.819, 22.609], [5.833, 8.763, 22.188], [2.82, 0.9, 20.486], [0.001, 4.974, 21.824], [0.87, 8.788, 22.724], [5.534, 0.163, 20.638], [7.814, 3.998, 20.884], [0.067, 7.253, 20.683], [8.965, 6.614, 13.415], [3.278, 10.476, 12.702], [0.095, 1.766, 14.423], [7.492, 8.626, 16.964], [9.016, 1.941, 19.701], [8.369, 1.547, 13.744], [4.844, 0.371, 16.654], [6.61, 6.047, 12.269], [0.406, 5.54, 14.632], [2.041, 4.149, 16.558], [3.984, 5.275, 16.315], [6.186, 4.991, 10.478], [1.903, 10.194, 17.009], [1.534, 10.385, 14.434], [4.938, 8.827, 12.992], [10.265, 7.169, 16.374], [1.465, 3.47, 14.55], [3.382, 8.963, 14.947]]}, "structure_after_r2SCAN": {"cell_angstrom": [10.5, 10.5, 30.0], "elements": "O O O Si O O Si Si O O O O O O Si O O Si Si O O O Si O O Si Si Si Si O O O Si Si O O O O O O O O O Si O Si O O O O O O Si Si Si O Si O Si O Si O O Si O Si Si O O O O O O O Hf Hf O O O Hf O O O Hf O Hf Hf O O O O Hf O Hf O O Hf O Hf O Hf O O Hf O Hf O O O O O O Hf O O O O Hf Hf Hf O O O O O Hf O Hf O O O Hf Hf Hf O O Hf O Hf O O O O O O O O O O O Pm Pm O O O O Eu Pm O Pm Pm Pm Eu O", "tags": "01010100010011000111100111110000001010000111001100110011100000001111001121211112211112222111111121111222212212222111221122211112121121122122112111111111111111111111", "positions_angstrom": [[1.491, 1.993, 9.094], [2.573, 3.826, 10.802], [9.067, 2.102, 5.588], [7.489, 7.372, 13.311], [9.126, 8.83, 7.746], [3.234, 4.483, 13.485], [10.117, 4.784, 8.47], [3.852, 3.66, 6.757], [1.049, 8.034, 7.813], [7.163, 8.62, 14.362], [8.272, 7.332, 5.746], [5.706, 0.946, 8.315], [7.191, 2.02, 10.161], [0.22, 10.193, 9.295], [5.2, 6.271, 7.372], [8.322, 10.027, 5.551], [3.523, 3.583, 8.317], [0.434, 1.145, 10.007], [3.657, 3.786, 12.075], [3.292, 2.213, 12.652], [7.405, 8.012, 11.709], [2.605, 4.09, 5.845], [10.39, 8.672, 8.749], [1.275, 0.986, 11.42], [0.656, 4.215, 18.199], [8.349, 2.915, 10.905], [7.679, 9.638, 11.386], [4.31, 0.631, 16.046], [1.323, 4.971, 6.22], [8.034, 4.657, 5.942], [4.728, 7.453, 6.366], [4.507, 6.543, 8.819], [7.152, 0.854, 9.066], [3.943, 8.838, 6.662], [2.238, 7.095, 9.966], [4.949, 4.838, 6.668], [8.056, 4.436, 10.43], [9.481, 3.463, 7.766], [6.614, 1.457, 5.87], [8.233, 0.871, 7.847], [0.058, 4.29, 5.48], [7.365, 9.913, 9.816], [5.058, 4.191, 11.468], [3.652, 7.771, 9.495], [1.112, 4.947, 7.848], [1.286, 8.006, 6.2], [9.701, 2.137, 10.279], [3.658, 1.498, 10.229], [4.82, 10.1, 6.235], [6.773, 6.34, 7.633], [8.458, 2.728, 12.518], [10.202, 7.707, 10.017], [9.26, 3.594, 6.149], [5.319, 1.043, 6.725], [2.834, 2.778, 9.541], [0.846, 6.488, 12.066], [2.948, 0.96, 11.603], [9.29, 6.03, 7.831], [9.034, 8.709, 6.121], [0.013, 8.662, 5.472], [8.076, 6.075, 6.749], [2.578, 8.879, 5.812], [1.52, 6.485, 5.723], [8.101, 0.973, 6.224], [6.616, -0.07, 12.328], [0.78, 6.562, 10.456], [0.027, 6.379, 13.435], [0.103, 5.149, 9.988], [3.565, 8.89, 8.241], [4.25, 2.17, 6.329], [4.584, 8.065, 10.762], [9.149, -0.53, 11.916], [7.212, 4.148, 23.15], [3.672, 0.817, 17.628], [4.5, 4.386, 23.25], [4.908, 7.668, 19.644], [2.31, 6.097, 16.474], [5.442, 2.401, 19.777], [0.928, 0.934, 18.125], [4.617, 0.483, 23.29], [8.524, -0.966, 23.292], [8.636, 9.089, 18.227], [0.605, 0.724, 21.124], [9.667, 7.645, 19.397], [6.678, 4.095, 16.766], [7.282, 6.076, 22.464], [1.718, 2.342, 21.681], [5.579, 6.098, 23.683], [0.298, 2.266, 23.269], [8.542, 5.825, 18.63], [0.385, 7.57, 14.501], [1.877, 5.982, 18.488], [5.094, 6.212, 16.115], [1.928, 2.67, 17.834], [8.538, 0.052, 20.996], [5.259, 1.989, 15.922], [9.875, 7.856, 23.085], [2.904, 5.47, 20.236], [4.266, 4.074, 19.642], [3.215, 7.709, 18.46], [1.945, -0.808, 18.348], [8.341, 6.834, 23.857], [8.627, 4.958, 21.319], [9.49, 3.885, 22.844], [6.007, 0.732, 21.857], [4.945, 0.573, 19.306], [3.031, 0.892, 22.208], [5.21, 4.173, 21.435], [0.424, 7.286, 17.848], [2.646, 3.798, 22.687], [3.295, 9.275, 23.449], [8.799, 7.789, 21.375], [6.702, 2.654, 21.702], [7.892, 0.52, 15.877], [3.59, 8.077, 21.187], [2.646, 2.709, 19.852], [10.574, 5.545, 23.33], [4.49, 7.712, 22.919], [7.167, 9.112, 16.658], [6.642, 5.991, 17.414], [4.948, 2.433, 23.764], [5.808, -1.207, 23.41], [8.335, 2.073, 22.748], [3.472, 4.152, 17.842], [6.622, 0.579, 18.097], [9.374, 4.223, 19.532], [5.503, 5.734, 19.173], [9.702, 0.577, 22.627], [8.831, 2.678, 17.881], [0.522, -0.872, 23.237], [3.18, 0.637, 14.945], [7.156, 2.095, 16.906], [7.144, -1.107, 21.784], [3.554, 7.618, 16.183], [0.632, 9.038, 19.756], [3.193, 6.126, 23.145], [2.004, -1.004, 21.716], [5.994, 7.984, 17.94], [1.61, 5.603, 21.938], [6.115, 7.547, 21.516], [3.136, -0.302, 19.868], [0.301, 3.778, 21.174], [1.152, 7.572, 22.053], [5.814, -1.04, 20.053], [8.113, 2.759, 20.255], [0.374, 6.072, 20.046], [8.897, 6.519, 13.36], [3.217, 10.052, 12.321], [0.24, 1.001, 14.226], [7.968, 7.171, 16.428], [9.262, 0.678, 19.031], [8.554, 0.812, 13.588], [5.162, -0.781, 16.136], [6.166, 6.348, 13.118], [0.216, 4.955, 14.231], [2.156, 3.029, 15.925], [4.161, 4.222, 15.595], [6.371, 5.869, 10.866], [2.144, 9.12, 16.467], [1.666, 9.652, 14.211], [5.032, 8.783, 12.847], [10.038, 6.193, 16.168], [1.285, 2.907, 13.939], [3.443, 8.056, 14.315]]}, "notes_on_the_results": {"known_limit": "Where our DFT code holds a lanthanide's 4f shell in the core, it uses pslibrary's PAW files with an added f projector. That projector was set by agreement with VASP, so a repeat in VASP isn't wholly independent. "}, "run_times": ["melt and quench of 2 cells with the learned potential PET-MAD, 64 runs (164 atoms): 1,916 to 7,999 s each on 4 vCPUs (AMD EPYC, Intel Xeon).", "r²SCAN relaxation in VASP, 128 runs (164 atoms): 861 to 7,116 s each on 16 vCPUs (AMD EPYC, Intel Xeon).", "HSE06 single point in VASP, 4 runs (164 atoms): 1,146 to 2,007 s each on 16 vCPUs (AMD EPYC)."]}